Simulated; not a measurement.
{"formula": "SnNbF6", "space_group": "C2/m", "property": "lattice thermal conductivity", "of": {"temperature_K": 300}, "method": {"name": "harmonic phonons by finite displacements in r²SCAN", "program": "Our DFT code for the forces and phonopy 4.13 for the interpolation, with our own scripts for the force constants and sums", "known_error": "In our tests of r²SCAN, 11 of 136 crystals with a measured structure had an imaginary mode, and in 7 crystals whose lowest mode was at 20i to 73i cm⁻¹, VASP's lay within 9 cm⁻¹ of it."}, "notes": ["Wavevectors q are in the reciprocal axes of the conventional cell.", "The values leave out spin–orbit coupling.", "The remaining notes are on the crystal's structure and ground state.", "r²SCAN can choose the wrong magnetic order, or give one to a crystal that really has none."], "caution": "The crystal's structure or ground state is in some doubt; see the notes after the results.", "structure": {"cell": {"a": 9.498, "b": 6.351, "c": 5.717, "beta": 120}, "sites": [["Sn", "2a", 0, 0, 0], ["Nb", "2d", 0, 0.5, 0.5], ["F", "4i", 0.2653, 0, 0.3929], ["F", "8j", 0.0587, 0.2723, 0.7701]], "relaxed_in": "r²SCAN", "starting_structure": "a calculated one from the Alexandria database"}, "values": {"conductivity_W_per_m_K": null}, "ground_state": {"method": "r²SCAN", "program": "our DFT code", "energy_above_hull_meV_per_atom": 100, "magnetic_order": "ferromagnetic", "kind_of_order_is_decided_in_this_method": false}, "notes_on_the_results": {"notes": ["No conductivity was calculated, since the Boltzmann equation needs every phonon to be real.", "There are imaginary modes at 6 of the 6 wavevectors that were calculated. The lowest calculated mode is 257i cm⁻¹ at q = (1, 0, 1/2). It has 77% of its kinetic energy on F and 23% on Sn. F moves furthest. So the crystal, as calculated, would distort at 0 K.", "The remaining notes are on the crystal's structure and ground state.", "The magnetic order is undecided, since the lowest states are too close to rank with confidence.", "The gap depends on the order: in r²SCAN and on the same k-points, another state, with opposed spins and no net moment, has a gap that is 0.16 eV wider.", "Without a U, the gap in r²SCAN of a compound with moments on an open d shell can be several times too narrow."]}, "run_times": {"this_property": ["Our DFT code, r²SCAN single point, 69 runs (spin-polarised): from 9 s (8 atoms, 384 k-points) to 2.6 min (16 atoms, 192 k-points) on 16 vCPUs, summing to 68 min.", "Our DFT code, PBEsol+U single point, 5 runs (8 atoms, spin-polarised): from 5 s (36 k-points, light settings) to 18 s (252 k-points) on 4 vCPUs (Intel Xeon), summing to 43 s.", "Our DFT code, PBEsol+U search for the lowest filling of the orbitals, 2 runs (8 atoms, spin-polarised, light settings): 5 s (16 k-points) and 28 s (3×3×3 k-mesh) on 4 vCPUs (Intel Xeon).", "Our DFT code, PBEsol+U relaxation, 2 runs (8 atoms, 60 k-points, spin-polarised): 8 s (2 steps) and 24 s (12 steps) on 4 vCPUs (Intel Xeon).", "Our DFT code, PBEsol+U single point with band energies (8 atoms, 252 k-points, bands at 135 k-points, spin-polarised): 11 s on 16 vCPUs (Intel Xeon).", "Our DFT code, PBEsol+U single point with band energies, 2 runs (8 atoms, 252 k-points, spin-polarised): 15 s (bands at 8 k-points) and 17 s (bands at 40 k-points) on 4 vCPUs (Intel Xeon).", "Our DFT code, PBEsol+U DFPT permittivity and Born charges with their ground state (8 atoms, 105 k-points, further k-points of its own for the field's response, spin-polarised): 17 s on 16 vCPUs (AMD EPYC).", "phonopy, phonon spectrum and thermal properties from given force constants (8 atoms): 3 s on 4 vCPUs (Intel Xeon).", "phonopy, phonon density of states from given force constants (8 atoms): 2 s on 4 vCPUs (Intel Xeon).", "Together these used 18 vCPU-hours."]}}